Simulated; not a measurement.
{"formula": "BaYAl", "space_group": "Cmcm", "property": "electric field gradients and quadrupole couplings", "method": {"name": "r²SCAN+rVV10", "program": "dft", "known_error": "These runs use the DFT code's usual PAW data, as the ground state did."}, "notes": ["The gradients are for atoms at rest. Vzz is the tensor's principal value of largest size. A coupling is the size of eQVzz/h, for the isotope's tabulated quadrupole moment Q (Stone, IAEA, INDC(NDS)-0833, 2021).", "The gradients are those of the magnetic state, whose order, uneven filling of the orbitals or slight distortion can give a site a gradient or an asymmetry that the structure's symmetry forbids. Where it makes a site's atoms differ, the largest is given. An NQR line leaves out the hyperfine field of that order, which would split it."], "caution": "Some of these results are doubtful; see the notes after them.", "values": {"sites": {"Ba": {"Vzz_1e21_V_per_m2": -10.2, "asymmetry": 0.5, "isotope": "137Ba", "quadrupole_coupling_size_MHz": 58.4, "highest_NQR_line_MHz": 30.4}, "Y": {"Vzz_1e21_V_per_m2": 5.73, "asymmetry": 0.3}, "Al": {"Vzz_1e21_V_per_m2": -1.2, "asymmetry": 0.27, "Vzz_axis": "along a", "isotope": "27Al", "quadrupole_coupling_size_MHz": 4.26, "highest_NQR_line_MHz": 1.26}}}, "structure": {"cell": {"a": 4.396, "b": 24.486, "c": 4.193}, "sites": [["Ba", "4c", 0, 0.1791, 0.25], ["Y", "4c", 0, 0.4402, 0.25], ["Al", "4c", 0, 0.034, 0.25]], "relaxed_in": "r²SCAN+rVV10", "starting_structure": "a calculated one from the Alexandria database"}, "ground_state": {"method": "r²SCAN+rVV10", "program": "dft", "energy_above_hull_meV_per_atom": 95, "magnetic_order": "antiferromagnetic"}, "notes_on_the_results": {"notes": ["At Ba and Y, a coarser mesh of k-points may change the gradient by up to a quarter, or by 0.04 × 10²¹ V/m² where it is small.", "The remaining notes are on the crystal's structure and ground state.", "Only some starts reach its moments, and DFT often gives such a metal moments that the real one lacks, so this one's may not be real.", "In its magnetic order, a distortion strains the crystal by up to 0.9% and shifts atoms by up to 0.05 Å, which is averaged out in the structure that is given."]}, "run_times": {"this_property": ["r²SCAN+rVV10 single point with electric field gradients (12 atoms, 450 k-points, spin-polarised): 1.9 min on 16 vCPUs (Intel Xeon).", "r²SCAN+rVV10 single point with electric field gradients on a coarser k-mesh as a check (12 atoms, 225 k-points, spin-polarised): 73 s on 16 vCPUs (Intel Xeon).", "Together these used 50 vCPU-minutes."]}}